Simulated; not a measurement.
{"material": "amorphous SiO₂/largely crystalline HfO₂ with an oxide layer of 75% Sr and 25% V", "family": "dipole layers between amorphous silica and largely crystalline hafnia", "design": {"dopant": "V", "codopant": "Sr", "share": 75}, "added_cations_1e14_per_cm2": {"Sr": 5.44, "V": 1.81}, "method": "Learned potentials made this structure. NEP89 quenched the two films, and PET-MAD relaxed them, and then, with every mass set to 25 u, melted the middle of the stack at 5000 K, held it at 3200 K for 4.5 ps, cooled it to 1400 K in 9 ps and then to 100 K, and relaxed it. r²SCAN at 500 eV (PAW, Γ point, dipole correction) then relaxed it for up to 12 steps, towards 0.12 eV/Å. Atoms tagged 0 stayed where the potentials put them, and those tagged 2 moved as one body. The undoped stacks' and crystalline oxides' values were calculated beforehand in the DFT code, with the same PAW files. A threshold shift is the vacuum step of a blank, which is the same stack with a layer of HfO₂, less this stack's.", "check_against_measurements": "This method missed its check: for six elements, differences between mean shifts were 0.32 V off, where 0.25 was allowed and predicting no change gives 0.44. That supports a large change's direction, and not its size. The other quantities are unchecked. Measured with Sr alone, in other stacks: the most negative of five caps of unknown dose (Kirsch et al., Applied Physics Letters, 2008), whose shifts were 0.25 to 0.6 V in size (Sivasubramani et al., VLSI Symposium 2007). No measured shift was compared for V.", "limits": "There is no silicon channel, gate metal or fixed charge, and the layer was put at the interface by hand. The potentials have no explicit long-range electrostatics. PET-MAD's energies favour large dipoles more than r²SCAN's do, so it probably exaggerates differences between layers. The slab's free faces can set its gap. The melt's height is fixed by an assumed volume for each oxide, which the added thickness mostly repeats.", "note": "This is one small glass. Its step scatters from glass to glass by 0.6 to 1.2 V, depending on the layer, so only the mean of many is a prediction. A state's shares are as the DFT code divides it among the atoms, and another division would give other shares.", "zero_of_the_shifts": "The blank only adds HfO₂ to HfO₂, which should shift nothing, yet its vacuum step lies 0.26 ± 0.05 V from that of the stack with no layer, for an unknown cause. So the zero of these shifts is unsure by about that much, and those from the blank were mostly more negative than the measured ones.", "threshold_shift_of_all_cells_V": {"mean": -0.966, "standard_error": 0.083, "cells": 128, "mean_from_the_stack_with_no_layer": -0.702}, "r2SCAN": {"vacuum_step_hafnia_less_silica_eV": -1.914, "slab_gap_eV": 2.359, "highest_filled_state_shares": {"Si": 0.03, "O": 0.95, "Hf": 0.0, "Sr": 0.02, "V": 0.0}, "lowest_empty_state_shares": {"Si": 0.0, "O": 0.28, "Hf": 0.05, "Sr": 0.0, "V": 0.67}, "threshold_shift_V": 0.131, "largest_force_left_eV_per_angstrom": 0.119, "dopants": {"Sr": {"effective_coordination_number": 4.16, "oxygen_bond_angstrom": 2.489, "share_of_its_oxygens_on_Si": 0.62, "share_of_its_oxygens_on_Hf": 0.38}, "V": {"effective_coordination_number": 3.58, "oxygen_bond_angstrom": 1.706, "share_of_its_oxygens_on_Si": 0.25, "share_of_its_oxygens_on_Hf": 0.38}}, "Si_O_Si_bridges": 40, "oxygens_on_one_Si": 16, "O_O_bonds": 0}, "structure_from_the_learned_potentials": {"cell_angstrom": [10.5, 10.5, 30.0], "elements": "Si Si Si O O Si O Si O O O O O Si O Si O Si O O O Si O O Si O O O O O Si Si Si O Si Si O Si O O O O Si O Si O O O O O Si Si O O O Si Si O O O Si O O Si O O O O O O O O O O Hf O Hf Hf Hf O O Hf O O O O O O Hf Hf O Hf Hf O O Hf Hf O O Hf Hf Hf O O O Hf O Hf O Hf Hf O O O O O Hf O O Hf O O O O O O O O O O Hf O O O O O Hf O O Hf O O O Hf O Sr Sr O O O Sr O V O O V O O Sr O Sr O Sr", "tags": "0111111110000101010111011111001000110011111001111100000000010000100101112111222211211221122121221212212121112212111211221111212112112221212222211111111111111111111", "positions_angstrom": [[6.223, 4.49, 6.832], [5.337, 4.416, 9.559], [8.737, 2.463, 11.161], [5.206, 2.3, 13.133], [9.03, 8.522, 12.423], [2.57, 5.374, 10.007], [1.143, 4.872, 9.434], [9.446, 7.09, 11.711], [8.359, 6.967, 10.452], [4.187, 0.811, 6.182], [7.568, 8.087, 6.283], [6.368, 3.982, 8.36], [7.666, 4.291, 6.084], [6.882, 6.998, 17.216], [9.73, 7.758, 7.765], [3.375, 10.385, 11.82], [4.166, 2.169, 8.376], [6.177, 9.309, 12.178], [9.373, 4.705, 8.019], [9.745, 1.763, 12.275], [9.443, 5.843, 12.672], [2.69, 9.841, 16.405], [4.89, 8.663, 6.637], [9.946, 0.737, 18.934], [8.511, 8.928, 13.903], [5.993, 5.751, 10.176], [6.081, 7.855, 11.466], [6.852, 10.27, 11.097], [3.679, 10.112, 8.475], [10.27, 10.38, 7.492], [7.458, 0.133, 9.638], [9.988, 9.17, 8.506], [6.169, 7.696, 7.092], [6.127, 0.39, 8.657], [6.787, 7.125, 10.142], [5.927, 3.412, 12.284], [9.416, 6.224, 5.735], [9.2, 7.764, 6.23], [9.739, 3.499, 10.425], [2.743, 4.978, 11.56], [7.852, 5.748, 16.836], [0.419, 7.425, 11.086], [1.623, 8.164, 10.314], [8.571, 9.499, 9.183], [10.389, 3.931, 9.031], [3.818, 4.796, 9.107], [8.263, 1.504, 9.94], [7.56, 3.157, 11.98], [2.623, 7.001, 9.789], [8.314, 2.419, 14.525], [9.216, 4.729, 6.388], [3.746, 9.859, 6.855], [6.428, 7.874, 8.716], [5.076, 3.48, 6.227], [2.205, 9.547, 6.315], [0.645, 10.102, 6.159], [0.906, 2.618, 6.49], [0.977, 9.071, 9.126], [0.717, 1.18, 5.687], [5.316, 3.346, 10.749], [3.995, 2.358, 6.756], [5.842, 6.102, 6.794], [2.51, 2.918, 6.364], [4.596, 0.791, 9.138], [4.168, 0.737, 10.668], [0.59, 2.769, 8.109], [10.373, 3.712, 5.813], [2.53, 9.109, 11.265], [10.183, 8.895, 5.464], [5.879, 4.865, 13.002], [4.649, 9.66, 12.639], [5.621, 7.113, 16.227], [9.786, 4.662, 22.714], [6.043, 9.135, 19.533], [8.104, 4.815, 18.8], [8.18, 3.318, 20.338], [1.037, 0.528, 23.007], [6.286, 8.436, 24.104], [2.782, 3.189, 24.106], [6.286, 9.91, 22.715], [4.554, 0.91, 20.853], [9.798, 2.065, 20.427], [6.285, 1.937, 22.521], [1.074, 0.784, 20.956], [4.146, 9.611, 17.194], [4.534, 1.893, 24.479], [1.036, 1.898, 24.479], [2.631, 0.946, 18.879], [6.28, 2.338, 20.461], [9.785, 3.191, 24.106], [2.787, 9.912, 22.721], [9.85, 7.217, 20.367], [6.282, 3.188, 24.106], [3.264, 6.434, 18.464], [1.036, 7.146, 24.48], [9.789, 8.44, 24.108], [4.488, 10.311, 19.071], [2.786, 1.94, 22.521], [3.154, 8.998, 19.758], [4.535, 0.526, 23.006], [4.533, 5.774, 23.0], [8.171, 9.868, 19.034], [6.289, 7.186, 22.517], [4.551, 6.251, 20.794], [8.031, 1.893, 24.477], [1.108, 9.941, 19.354], [0.872, 3.137, 19.948], [2.698, 2.358, 20.333], [8.036, 7.143, 24.473], [1.035, 5.779, 23.003], [6.492, 7.431, 20.483], [1.032, 4.34, 24.533], [6.214, 3.759, 18.769], [9.726, 5.993, 18.771], [3.18, 5.788, 15.279], [4.534, 4.334, 24.527], [3.658, 7.099, 16.508], [1.077, 5.97, 20.881], [9.792, 1.942, 22.523], [2.786, 8.438, 24.106], [2.795, 8.553, 15.386], [6.309, 6.34, 18.702], [2.688, 0.831, 15.862], [7.936, 0.756, 20.742], [8.034, 4.335, 24.529], [7.974, 5.963, 20.783], [9.788, 9.912, 22.719], [7.691, 8.318, 17.631], [9.896, 8.759, 18.888], [6.285, 4.66, 22.714], [2.635, 7.173, 20.408], [4.529, 3.497, 20.744], [4.537, 7.141, 24.473], [2.784, 7.189, 22.519], [9.796, 7.192, 22.52], [1.435, 9.426, 17.374], [8.034, 5.774, 23.002], [0.996, 8.427, 20.686], [2.782, 4.662, 22.718], [8.035, 0.524, 23.006], [4.538, 9.583, 24.531], [8.034, 9.584, 24.532], [1.038, 9.588, 24.536], [4.526, 4.791, 19.17], [9.319, 10.274, 14.413], [1.396, 2.42, 17.139], [1.786, 2.982, 12.67], [2.569, 0.832, 12.763], [8.187, 8.483, 20.639], [0.414, 2.283, 14.743], [4.925, 0.751, 14.726], [7.863, 0.539, 17.241], [7.154, 2.063, 17.434], [6.196, 2.398, 16.175], [6.927, 9.404, 13.617], [9.572, 1.523, 14.065], [6.038, 1.264, 18.759], [3.126, 3.569, 18.618], [4.071, 6.387, 13.003], [8.551, 3.166, 17.662], [10.009, 7.614, 16.772], [8.584, 7.711, 14.91], [7.933, 5.099, 14.292]]}, "structure_after_r2SCAN": {"cell_angstrom": [10.5, 10.5, 30.0], "elements": "Si Si Si O O Si O Si O O O O O Si O Si O Si O O O Si O O Si O O O O O Si Si Si O Si Si O Si O O O O Si O Si O O O O O Si Si O O O Si Si O O O Si O O Si O O O O O O O O O O Hf O Hf Hf Hf O O Hf O O O O O O Hf Hf O Hf Hf O O Hf Hf O O Hf Hf Hf O O O Hf O Hf O Hf Hf O O O O O Hf O O Hf O O O O O O O O O O Hf O O O O O Hf O O Hf O O O Hf O Sr Sr O O O Sr O V O O V O O Sr O Sr O Sr", "tags": "0111111110000101010111011111001000110011111001111100000000010000100101112111222211211221122121221212212121112212111211221111212112112221212222211111111111111111111", "positions_angstrom": [[6.223, 4.49, 6.832], [5.33, 4.412, 9.549], [8.746, 2.438, 11.136], [5.265, 2.243, 13.094], [8.996, 8.479, 12.392], [2.572, 5.374, 9.991], [1.14, 4.874, 9.431], [9.443, 7.057, 11.681], [8.359, 6.924, 10.421], [4.187, 0.811, 6.182], [7.568, 8.087, 6.283], [6.368, 3.982, 8.36], [7.666, 4.291, 6.084], [6.899, 6.915, 17.152], [9.73, 7.758, 7.765], [3.378, 10.376, 11.814], [4.166, 2.169, 8.376], [6.184, 9.311, 12.158], [9.373, 4.705, 8.019], [9.733, 1.702, 12.24], [9.467, 5.805, 12.632], [2.7, 9.723, 16.34], [4.89, 8.663, 6.637], [9.967, 0.639, 18.889], [8.495, 8.892, 13.874], [5.962, 5.755, 10.178], [6.108, 7.853, 11.457], [6.86, 10.284, 11.09], [3.679, 10.112, 8.475], [10.27, 10.38, 7.492], [7.46, 0.135, 9.624], [9.988, 9.17, 8.506], [6.169, 7.696, 7.092], [6.127, 0.39, 8.657], [6.787, 7.113, 10.129], [5.946, 3.383, 12.255], [9.416, 6.224, 5.735], [9.2, 7.764, 6.23], [9.77, 3.478, 10.433], [2.755, 4.969, 11.539], [7.876, 5.673, 16.77], [0.414, 7.426, 11.077], [1.621, 8.162, 10.31], [8.571, 9.499, 9.183], [10.389, 3.931, 9.031], [3.814, 4.79, 9.09], [8.27, 1.507, 9.901], [7.58, 3.152, 11.948], [2.626, 7.001, 9.792], [8.322, 2.343, 14.489], [9.216, 4.729, 6.388], [3.746, 9.859, 6.855], [6.428, 7.874, 8.716], [5.076, 3.48, 6.227], [2.205, 9.547, 6.315], [0.645, 10.102, 6.159], [0.906, 2.618, 6.49], [0.977, 9.071, 9.126], [0.717, 1.18, 5.687], [5.324, 3.332, 10.727], [3.995, 2.358, 6.756], [5.842, 6.102, 6.794], [2.51, 2.918, 6.364], [4.596, 0.791, 9.138], [4.161, 0.736, 10.664], [0.59, 2.769, 8.109], [10.373, 3.712, 5.813], [2.525, 9.107, 11.26], [10.183, 8.895, 5.464], [5.893, 4.831, 12.973], [4.654, 9.643, 12.612], [5.637, 7.042, 16.174], [9.817, 4.571, 22.653], [6.048, 9.032, 19.51], [8.132, 4.732, 18.715], [8.216, 3.209, 20.248], [1.068, 0.436, 22.946], [6.317, 8.345, 24.043], [2.813, 3.098, 24.045], [6.317, 9.818, 22.654], [4.576, 0.814, 20.787], [9.838, 1.974, 20.372], [6.317, 1.846, 22.46], [1.112, 0.685, 20.895], [4.147, 9.479, 17.142], [4.565, 1.802, 24.418], [1.067, 1.806, 24.418], [2.666, 0.846, 18.816], [6.317, 2.235, 20.403], [9.817, 3.1, 24.046], [2.818, 9.821, 22.66], [9.877, 7.119, 20.297], [6.314, 3.097, 24.045], [3.298, 6.324, 18.409], [1.067, 7.054, 24.419], [9.82, 8.349, 24.047], [4.51, 10.205, 19.009], [2.817, 1.849, 22.46], [3.18, 8.904, 19.718], [4.567, 0.435, 22.945], [4.565, 5.683, 22.939], [8.19, 9.776, 18.987], [6.32, 7.095, 22.456], [4.583, 6.147, 20.741], [8.063, 1.802, 24.416], [1.134, 9.842, 19.3], [0.911, 3.037, 19.897], [2.739, 2.252, 20.277], [8.068, 7.052, 24.412], [1.066, 5.688, 22.942], [6.515, 7.319, 20.419], [1.063, 4.249, 24.472], [6.247, 3.641, 18.698], [9.75, 5.905, 18.691], [3.232, 5.684, 15.247], [4.565, 4.243, 24.466], [3.677, 7.005, 16.459], [1.108, 5.877, 20.818], [9.823, 1.851, 22.462], [2.818, 8.347, 24.045], [2.776, 8.436, 15.324], [6.325, 6.237, 18.628], [2.712, 0.718, 15.815], [7.967, 0.659, 20.709], [8.065, 4.244, 24.468], [7.999, 5.857, 20.712], [9.819, 9.821, 22.658], [7.705, 8.227, 17.602], [9.919, 8.669, 18.836], [6.316, 4.568, 22.653], [2.668, 7.071, 20.345], [4.571, 3.406, 20.696], [4.568, 7.05, 24.412], [2.816, 7.098, 22.458], [9.828, 7.1, 22.459], [1.447, 9.334, 17.32], [8.066, 5.683, 22.941], [1.024, 8.32, 20.62], [2.814, 4.571, 22.657], [8.067, 0.433, 22.945], [4.569, 9.492, 24.47], [8.066, 9.493, 24.471], [1.069, 9.497, 24.475], [4.562, 4.677, 19.113], [9.35, 10.209, 14.388], [1.447, 2.318, 17.069], [1.742, 2.947, 12.532], [2.579, 0.819, 12.766], [8.211, 8.375, 20.572], [0.434, 2.237, 14.684], [4.944, 0.719, 14.696], [7.875, 0.457, 17.185], [7.176, 1.988, 17.379], [6.186, 2.334, 16.144], [6.927, 9.409, 13.602], [9.588, 1.461, 14.029], [6.08, 1.147, 18.712], [3.178, 3.447, 18.566], [4.104, 6.358, 12.958], [8.574, 3.092, 17.574], [10.02, 7.571, 16.695], [8.545, 7.67, 14.876], [7.944, 5.046, 14.247]]}, "run_times": ["melt and quench of 2 cells with the learned potential PET-MAD, 64 runs (163 atoms): 2,560 to 5,248 s each on 4 vCPUs (AMD EPYC, Intel Xeon).", "r²SCAN relaxation, 128 runs (163 atoms): 107 to 1,574 s each on 16 vCPUs (AMD EPYC, Intel Xeon).", "HSE06 single point, 4 runs (163 atoms): 439 to 1,027 s each on 16 vCPUs (AMD EPYC, Intel Xeon)."]}